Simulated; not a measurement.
{"property": "capture of carriers at a defect's level", "host": "Hf₀.₅Zr₀.₅O₂ in hafnia's polar orthorhombic form, with Hf and Zr in alternate (001) planes", "formula": "HfZrO4", "space_group": "Pc", "defect": "W on a site of Hf", "symbol": "W_Hf", "level": "(+1/0)", "series": ["Capture at the levels of W_Hf in Hf₀.₅Zr₀.₅O₂ in hafnia's polar orthorhombic form, with Hf and Zr in alternate (001) planes", "Capture at the (+1/0) level of W_Hf in Hf₀.₅Zr₀.₅O₂ in hafnia's polar orthorhombic form, with Hf and Zr in alternate (001) planes, alone and with a neighbouring defect", "Capture at the (+1/0) level of defects on a site of Hf in Hf₀.₅Zr₀.₅O₂ in hafnia's polar orthorhombic form, with Hf and Zr in alternate (001) planes", "Capture at the (+1/0) level of W on a cation's site, in several hosts"], "method": "Every value is calculated by DFT, and not measured, in our plane-wave PAW DFT code. Each is under its method's name: the screened hybrid HSE06; DD-r²SCAN, which is r²SCAN with a share of 1/ε∞ = 0.205 of unscreened exact exchange; the middle-range hybrid HISS; or plain r²SCAN, whose gap is too narrow. The cell has 144 sites, on r²SCAN's lattice, with one mean-value k-point and smooth cutoffs centred on 510 eV (HSE06 and HISS) and 540 eV (DD-r²SCAN and r²SCAN). Each charge's start came from a search of many sites, shapes and spins in r²SCAN and HSE06, on an earlier build. HSE06 relaxed those starts. To find two states that a downhill path joins, one charge's structure is then given the other charge and relaxed. Each method relaxed both states at those spins, and followed each along the line through the minima, with closed shells kept unpolarised. Lower electronic states were searched for at both minima's structures, and not at the other points. The points take a looser SCF tolerance than the default, which moved a test's energy by under 0.2 meV. Where the carrier leaves its orbital on the defect, the difference of the two curves is extended as a straight line. Levels have Kumagai and Oba's correction (Phys. Rev. B 89, 195205), and count from that method's own band edges. The ions beyond the cell are added, as a second vibration that a point charge displaces, to the relaxation energies, Huang–Rhys factors, light, barriers and cross-sections. Cross-sections follow Alkauskas, Yan and Van de Walle (Phys. Rev. B 90, 075202), on each method's anharmonic curves. All take HSE06's electron–phonon coupling with the bands within 26 meV of the edge, uncorrected for the cell's charge, and a point charge's Sommerfeld factor at HSE06's harmonic mean mass. That analysis is by our own code. There is no spin–orbit coupling, dispersion term, vibrational entropy or narrowing of the gap by vibrations.", "lab_check": {"result": "This kind missed most of the marks that were set before it was compared with measurements. Only its levels passed. The figures are HSE06's, mostly for Si, Ge and GaN, and no gate oxide or silicon nitride was checked.", "levels": "Passed in HSE06 and DD-r²SCAN, and missed in the other two. 55 of 57 were found, and missed by 0.13 eV on average (10% of the gap), and by up to 0.67. DD-r²SCAN's missed by 0.13, HISS's by 0.18 and r²SCAN's by 0.28. Differences within a host missed by 0.14 eV, which is 90% of their mean size, though those over 0.2 eV had the right sign in 93% of pairs. The only three in oxides (Ga₂O₃ and ZnO) were all about 0.4 eV too shallow (34 to 71% of their depth). HSE06's gaps of GaN and AlN are 8% too narrow, and the other hybrids' 5 to 16% too wide. Oxides' gaps may be further off.", "relaxation_energies": "Missed. 20 were too large by 0.17 eV on average (53% of the measured mean), as an offset and not a factor, and the other hybrids' were larger still. In GaN about 0.07 eV of that comes from how the measured ones are defined. Changes within a host were good to 28%, and those over 0.1 eV had the right sign in 96% of pairs. Ten phonon energies were 37% too low, largely as they leave out the ions beyond the cell.", "light": "Missed. All 16 energies were too low, by 0.45 eV on average (17%; DD-r²SCAN's missed by 12% and HISS's by 11%) and by up to 1.3 in ZnO, though changes over 0.2 eV within a host all had the right sign. Ten widths in GaN were within 11% on average, but their order was unreliable.", "cross_sections": "Missed badly. 30 of 44 got a value. The 16 that release under three times their relaxation energy were off by a median factor of 10, and by up to 10⁵. The other 14 were off by a median factor of about 6,000, and by up to 10¹⁰ or more, nearly all too low, as were all 7 at attractive centres.", "barriers": "Missed. The cross-sections' own had a value for only 11, which missed by 0.02 eV on average, or as much as their size. Of the 16 classical barriers on the curves, 8 were under 0.1 eV, and the rest were 0.12 to 2.3 eV. So a high barrier or a small cross-section here doesn't show that the real capture is slow."}, "known_error": "A random sample, of 69 levels of 25 defects, was repeated in HSE06 in a cell about twice as large, at one k-point. In gaps over 2 eV the levels moved by 0.3% of the gap on average, the relaxation energies by 1.5% of their mean and the barriers by 5% of theirs. In narrower gaps those were 1.3%, 7% and 27%, the last mostly in a few cases. Cross-sections typically moved under twofold, but at worst by over 10⁵ (in Ge). By the later, fuller set of those repeats, about one in nine distances between the minima, and one in seven Huang–Rhys factors, moved by 10% or more. Searching 26 crossings in all coordinates changed their barriers by about 20% of their mean, and lowered 5 by over 0.1 eV. In a small cell, VASP's HSE06 repeated 172 sums of the two relaxation energies to 0.3% of their mean in the wider gaps, and to 0.5% in the narrower. In one more it ended in another electronic state, and was 55% higher. A barrier that rests on an extended curve is rough. Searching 61 defects again, with three times the random moves, found a lower state at 7 of their 183 stable charges (4%).", "definitions": "Q is the mass-weighted distance along the straight line from the higher charge's minimum (x = 0) to the lower's (x = 1). A charge's relaxation energy is its energy at the other's structure above its own minimum. Its phonon energy is from the cell's curvature along Q about that minimum, and its Huang–Rhys factor counts the phonons in its relaxation. A barrier on the curves is the least classical energy at which the two states meet, with the carrier at its band's edge. Tunnelling or a crossing off the line can make a real activation energy far lower, and a repulsive centre's field adds to it. Marcus's is (released − λ)²/4λ, for the mean relaxation energy λ, where the two are within twofold. A capture is inverted if it releases more than the final charge's relaxation energy. Light's energies are vertical ones, between the level and that band's edge. They're given where they lie in the gap and both charges keep the carrier on the defect, and don't show that it glows. A width is at half height, for a Gaussian. It takes one vibration along the line for all those in the cell, and so is narrower than they would give wherever soft and stiff ones both take part. A cross-section is for direct capture by many phonons alone, into one final structure, and is the coefficient over √(3kT/m), with the density-of-states mass. It leaves out capture through excited or hydrogen-like states, other vibrations, Auger capture and light, so a real one can be far larger. The carrier is taken to be in its band, though many oxides trap holes by themselves. A host's atom between the sites, with an empty site beside it, has sometimes just swung aside by about 1 Å, with its bonds whole. A small v is a vacancy.", "notes_with_values_in_HSE06_unless_they_name_another_method": ["In this host HSE06 traps a hole with no defect, about 0.35 eV from its band's edge. So a defect binds one only by as much as its level is deeper than that."], "band_gap_eV": {"HSE06": 5.62, "DD-r²SCAN": 6.33, "HISS": 6.49, "r²SCAN": 4.47}, "level_above_valence_band_eV": {"HSE06": 3.45, "DD-r²SCAN": 3.69, "HISS": 3.87, "r²SCAN": 2.77}, "distance_between_the_minima_u½Å": {"HSE06": 1.58, "DD-r²SCAN": 1.58, "HISS": 1.56, "r²SCAN": 1.5}, "longest_move_of_an_atom_Å": {"HSE06": 0.11, "DD-r²SCAN": 0.11, "HISS": 0.11, "r²SCAN": 0.1}, "part_of_each_relaxation_energy_from_ions_beyond_the_cell_eV": 0.29, "states": [{"charge": 1, "net_spin_μB": 1, "structure_in_HSE06": "One W lies on a 7-fold site of Hf, with 7 O at 1.93 to 2.21 Å.", "relaxation_energy_eV": {"HSE06": 0.94, "DD-r²SCAN": 0.97, "HISS": 1.02, "r²SCAN": 0.86}, "phonon_energy_meV": {"HSE06": 48, "DD-r²SCAN": 49, "HISS": 51, "r²SCAN": 47}, "Huang_Rhys_factor": {"HSE06": 17.0, "DD-r²SCAN": 17.0, "HISS": 18.0, "r²SCAN": 16.0}}, {"charge": 0, "net_spin_μB": 2, "structure_in_HSE06": "One W lies on a 7-fold site of Hf, with 7 O at 2.03 to 2.26 Å.", "relaxation_energy_eV": {"HSE06": 0.94, "DD-r²SCAN": 0.98, "HISS": 1.04, "r²SCAN": 0.84}, "phonon_energy_meV": {"HSE06": 47, "DD-r²SCAN": 48, "HISS": 50, "r²SCAN": 46}, "Huang_Rhys_factor": {"HSE06": 18.0, "DD-r²SCAN": 18.0, "HISS": 18.0, "r²SCAN": 16.0}}], "electron_capture": {"reaction": "W_Hf(+1) + e⁻ → W_Hf(0)", "centre": "attractive", "energy_released_eV": {"HSE06": 2.17, "DD-r²SCAN": 2.64, "HISS": 2.62, "r²SCAN": 1.7}, "Marcus's_barrier_eV": {"HSE06": 0.4, "DD-r²SCAN": 0.72, "HISS": 0.62, "r²SCAN": 0.21}, "emitted_light_eV": {"HSE06": 1.23, "DD-r²SCAN": 1.66, "HISS": 1.58, "r²SCAN": 0.86}, "its_width_at_0_K_eV": {"HSE06": 0.55, "DD-r²SCAN": 0.56, "HISS": 0.59, "r²SCAN": 0.52}, "absorbed_light_that_frees_the_carrier_eV": {"HSE06": 3.11, "DD-r²SCAN": 3.61, "HISS": 3.64, "r²SCAN": 2.56}, "doubts_on_the_cross_section": "An attractive centre often captures much faster through its hydrogen-like states.", "direct_multiphonon_cross_section_at_300_K_cm²": {"HSE06": 6.1e-19, "DD-r²SCAN": 2.5e-21, "HISS": 1.7e-20, "r²SCAN": 2.1e-17}, "its_range_among_the_hybrids_in_decades": 2.4, "in_HSE06": {"coupling_eV_per_u½Å": 0.0063, "coupling_taken_at": "W_Hf(0)", "Sommerfeld_factor_at_300_K": 9.2, "coefficient_at_300_K_cm³_per_s": 5.3e-12, "cross_section_cm²": {"150 K": 4.2e-19, "450 K": 1.4e-18}, "its_activation_energy_near_300_K_eV": 0.04}}, "hole_capture": {"reaction": "W_Hf(0) + h⁺ → W_Hf(+1)", "centre": "neutral", "energy_released_eV": {"HSE06": 3.45, "DD-r²SCAN": 3.69, "HISS": 3.87, "r²SCAN": 2.77}, "barrier_rests_on_an_extended_curve_in": "HSE06, DD-r²SCAN, HISS and r²SCAN", "Marcus's_barrier_eV": {"HSE06": 1.67, "DD-r²SCAN": 1.89, "HISS": 1.97, "r²SCAN": 1.08}, "emitted_light_eV": {"HSE06": 2.51, "DD-r²SCAN": 2.72, "HISS": 2.86, "r²SCAN": 1.91}, "its_width_at_0_K_eV": {"HSE06": 0.54, "DD-r²SCAN": 0.55, "HISS": 0.57, "r²SCAN": 0.52}, "absorbed_light_that_frees_the_carrier_eV": {"HSE06": 4.39, "DD-r²SCAN": 4.67, "HISS": 4.91, "r²SCAN": 3.61}, "doubts_on_the_cross_section": "In HSE06 the capture releases over three times its relaxation energy, where one vibration gives far too little, and other routes usually take over. The coupling along the line is very weak, as it is where symmetry forbids it, so other vibrations, or a band just past the edge, may carry the capture.", "direct_multiphonon_cross_section_at_300_K_cm²": {"HSE06": "under 1e-24", "DD-r²SCAN": "under 1e-24", "HISS": "under 1e-24", "r²SCAN": "under 1e-24"}, "in_HSE06": {"coupling_eV_per_u½Å": 0.0013, "coupling_taken_at": "W_Hf(+1)", "Sommerfeld_factor_at_300_K": 1.0}}, "agreement_between_methods": {"the_level_lies": {"in the gap's upper half": "HSE06, DD-r²SCAN, HISS and r²SCAN"}, "the_lower_barrier_on_the_curves_is": {"the electron's": "HSE06, DD-r²SCAN, HISS and r²SCAN"}, "the_electron's_capture_is": {"inverted": "HSE06, DD-r²SCAN, HISS and r²SCAN"}, "the_hole's_capture_is": {"inverted": "HSE06, DD-r²SCAN, HISS and r²SCAN"}, "range_of_λ_among_the_hybrids_as_percent_of_its_mean": 9}, "atoms_in_HSE06": {"orbital_that_takes_the_carrier": "By Löwdin's projections at x = 0.5 and one k-point, which can make like atoms differ, it has 70% on W1 (mostly d), and 1% on the half of the atoms that is furthest from the defect.", "bonds_and_near_distances_that_change_most_Å_from_+1_to_0": ["O1–W1 1.930 → 2.042", "O3–Hf1 2.367 → 2.259", "Hf2–O1 2.232 → 2.137", "O4–W1 2.031 → 2.117", "Zr1–O1 2.236 → 2.155", "O3–W1 2.002 → 2.082"], "columns": "atom | place at x = 0, in Å from the defect's middle | move to x = 1, in Å | moments at x = 0 and 1, in μB | Bader charges likewise", "nearest_atoms": ["W1 | 0.00 0.00 0.00 | 0.01 0.03 0.03 | 0.76 1.53 | 2.90 2.51", "O1 | -0.91 -1.54 -0.72 | -0.02 -0.08 0.01 | 0.05 0.06 | -1.29 -1.33", "O2 | 0.44 -0.93 1.67 | 0.06 -0.07 0.03 | 0.01 0.03 | -1.29 -1.32", "O3 | 0.94 1.27 -1.23 | 0.07 0.08 -0.01 | 0.02 0.04 | -1.31 -1.35", "O4 | 1.65 -0.97 -0.69 | 0.02 -0.04 -0.07 | 0.02 0.04 | -1.32 -1.34", "O5 | -1.35 0.94 1.24 | -0.06 0.03 0.01 | 0.03 0.05 | -1.33 -1.35", "O6 | 1.21 1.36 1.23 | -0.01 0.01 0.02 | 0.02 0.03 | -1.35 -1.35", "O7 | -1.57 0.95 -1.22 | -0.02 0.03 -0.04 | 0.01 0.02 | -1.34 -1.35", "Hf1 | 2.62 2.38 0.01 | -0.01 -0.02 -0.02 | 0.00 0.01 | 2.78 2.78", "Zr1 | -0.34 -2.68 -2.56 | -0.01 0.03 0.05 | 0.01 0.02 | 2.75 2.74", "Hf2 | -2.68 -2.68 0.02 | 0.03 0.01 -0.01 | 0.01 0.01 | 2.78 2.78"]}, "curves_in_HSE06": {"columns": "x | Q in u½Å | the cell's energy in eV above its own minimum, of W_Hf(+1) | of W_Hf(0). Brackets mark a point that the curve leaves out, as one charge's electrons are changing their state there or before it, and a dash one that wasn't obtained.", "points": ["-1.86 | -2.94 | 2.609 | –", "-1.39 | -2.19 | 1.410 | (3.398)", "-0.92 | -1.46 | 0.610 | 2.414", "-0.46 | -0.72 | 0.146 | 1.398", "0.00 | 0.00 | 0.000 | 0.657", "0.25 | 0.39 | 0.042 | 0.369", "0.50 | 0.79 | 0.166 | 0.163", "0.75 | 1.18 | 0.370 | 0.041", "1.00 | 1.58 | 0.650 | 0.000", "1.46 | 2.31 | 1.367 | 0.138", "1.97 | 3.10 | (2.384) | 0.598", "2.48 | 3.91 | – | 1.399", "3.02 | 4.76 | – | 2.601"]}, "host_crystal": {"primitive_cell_Å": ["0.0000 5.0511 0.0000", "-0.0077 0.0000 5.0781", "5.2654 0.0000 -0.0080"], "supercell_matrix": [[-2, 1, -1], [1, -2, -1], [-1, -2, 1]], "nearest_image_Å": 12.5, "means_over_directions_in_r²SCAN": {"optical_permittivity": 4.88, "static_permittivity": 23.6, "mean_longitudinal_optical_phonon_meV": 83}, "masses_of_one_band_and_valley_in_HSE06": {"electron": {"density_of_states": 1.8, "harmonic_mean": 1.8}, "hole": {"density_of_states": 2.5, "harmonic_mean": 1.7}}}, "run_times": ["HSE06 relaxation and search for lower electronic states in our DFT code, 3 runs (144 atoms): 42 to 47 s each on one H100.", "HSE06 in our DFT code: both charges' relaxations, the points of both curves, and the searches for lower electronic states (144 atoms): 302 s on one H100.", "HSE06 relaxation of the perfect supercell, and band edges in the primitive cell, in our DFT code (144 atoms): 24 s on one H200.", "HSE06 electron–phonon couplings with the band edges in our DFT code (144 atoms): 202 s on one H100.", "DD-r²SCAN in our DFT code: both charges' relaxations, the points of both curves, and the searches for lower electronic states (144 atoms): 328 s on one H100.", "DD-r²SCAN relaxation of the perfect supercell, and band edges in the primitive cell, in our DFT code (144 atoms): 24 s on one H200.", "HISS in our DFT code: both charges' relaxations, the points of both curves, and the searches for lower electronic states (144 atoms): 375 s on one H100.", "HISS relaxation of the perfect supercell, and band edges in the primitive cell, in our DFT code (144 atoms): 34 s on one H200.", "r²SCAN in our DFT code: both charges' relaxations, the points of both curves, and the searches for lower electronic states (144 atoms): 1,316 s on 32 vCPUs (AMD EPYC).", "r²SCAN relaxation of the perfect supercell, and band edges in the primitive cell, in our DFT code (144 atoms): 17 s on 32 vCPUs (AMD EPYC)."]}